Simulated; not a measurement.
{"formula": "Sc2IrGe3", "space_group": "Cm", "property": "plasma frequency and Fermi velocity", "method": {"name": "r²SCAN", "program": "The DFT code and BoltzTraP2 26.3.1", "known_error": "In our tests on 28 metals, its plasma frequencies missed the measured ones by 13% in the median and were mostly too high, most of all in the magnets Fe and FeSn, at 1.7 and 2.6 times the measured."}, "notes": ["BoltzTraP2 interpolated the bands from 557 irreducible k-points. The sums over the Fermi surface are at 300 K, without spin–orbit coupling. The plasma frequency is Drude's, unscreened. All electrons are taken to have one mean free path λ, which isn't calculated. Correlations that make electrons heavier are left out."], "structure": {"cell": {"a": 9.837, "b": 4.254, "c": 6.552, "beta": 129.26}, "sites": [["Sc", "2a", 0, 0, 0], ["Sc", "2a", 0.1154, 0, 0.6127], ["Ir", "2a", 0.3793, 0, 0.5763], ["Ge", "2a", 0.3907, 0, 0.2047], ["Ge", "2a", 0.6868, 0, 0.9516], ["Ge", "2a", 0.7273, 0, 0.4026]], "relaxed_in": "r²SCAN", "starting_structure": "a calculated one from the Alexandria database"}, "values": {"plasma_frequency_eV": 3.26, "rms_fermi_velocity_1e5_m_per_s": 3.84, "resistivity_times_mean_free_path_1e-16_ohm_m2": 18.9, "lowest_plasma_frequency_eV": 2.86, "highest_plasma_frequency_eV": 3.76, "resistivity_times_mean_free_path_along_best_axis_1e-16_ohm_m2": 14.8, "resistivity_times_mean_free_path_along_worst_axis_1e-16_ohm_m2": 25.4}, "ground_state": {"method": "r²SCAN", "program": "dft", "energy_above_hull_meV_per_atom": 105, "magnetic_order": "none"}, "notes_on_the_results": {"notes": ["The plasma frequency is 3.76 eV at 4° from the normal to the bc plane, 3.09 along b and 2.86 at 4° from c, with a root mean square of 3.26. On their own k-mesh, these sums have 0.49 states per eV and atom at the Fermi level.", "The resistivity times λ is 14.8 × 10⁻¹⁶ Ω m² at 3° from the normal to the bc plane, 19.2 along b and 25.4 at 3° from c, with a harmonic mean of 18.9."]}, "run_times": {"this_property": ["r²SCAN single point with band energies (6 atoms, 450 k-points, bands at 205 k-points): 42 s on 4 vCPUs (Intel Xeon).", "r²SCAN single point with band energies, 2 runs (6 atoms, 450 k-points): 24 s (bands at 557 k-points) and 26 s (bands at 320 k-points) on 16 vCPUs (Intel Xeon).", "BoltzTraP2, band interpolation and Boltzmann transport, 2 runs (6 atoms, 4 bands): 3 s (205 irreducible k-points) and 4 s (557 irreducible k-points) on 4 vCPUs (AMD EPYC).", "Together these used 17 vCPU-minutes."]}}